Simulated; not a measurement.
{"formula": "Fe3Al2Si4", "space_group": "Cmcm", "property": "relaxed structure and ground state", "method": {"name": "r²SCAN0", "program": "dft", "in_general": "The crystal is relaxed with density functional theory in a plane-wave PAW code, using r²SCAN0, a hybrid of r²SCAN with a quarter of exact exchange, with spin. DFT starts from a learned potential's guess (PET-MAD or PET-OMat) where that lies near the starting structure, and from the starting structure too where the guess goes far. A few collinear magnetic orders are tried wherever a moment survives, and the relaxation keeps the starting symmetry unless such an order lowers it. All this is at 0 K, for perfectly ordered crystals, without zero-point energy, spin–orbit coupling, a Hubbard U or long-range dispersion forces. Here r²SCAN relaxes each crystal first and searches its magnetic orders. r²SCAN0 then relaxes it again on a coarser k-mesh, and its energy is corrected to the usual mesh by the change that r²SCAN shows between the two. In HSE06, where we tested it, that leaves an error of about 2 meV per atom in an insulator, and up to 20 in a metal. Where both functionals give a crystal no moments and a gap of over 0.15 eV, and r²SCAN shows that the coarser mesh displaces its structure, that is corrected in the same way.", "caveats": ["In a magnetic alloy or element, r²SCAN0 has several states of the d orbitals, and one of lower symmetry may lie below this one. In our tests in HSE06 one did in four of eight such metals, by 0.04 to 0.21 eV per atom."]}, "notes": ["In a magnetic alloy or element, r²SCAN0 has several states of the d orbitals, and one of lower symmetry may lie below this one. In our tests in HSE06 one did in four of eight such metals, by 0.04 to 0.21 eV per atom.", "r²SCAN0 began from r²SCAN's result, and ran on a coarser k-mesh. Its energy is corrected to the usual mesh by the change that r²SCAN shows between the two, which in a metal leaves it uncertain by 5 to 20 meV per atom."], "values": {"volume_Å3_per_atom": 12.59, "density_g_per_cm3": 4.89, "formation_energy_eV_per_atom": 0.093, "band_gap_eV": 0.0, "magnetic_order": "ferrimagnetic", "net_spin_moment_μB_per_formula_unit": 0.6, "largest_atomic_spin_moment_μB": 2.15}, "structure": {"cell": {"a": 3.673, "b": 12.33, "c": 10.008}, "sites": [["Fe", "4c", 0, 0.1477, 0.25], ["Fe", "8f", 0, 0.3518, 0.1288], ["Al", "8f", 0, 0.4419, 0.607], ["Si", "4c", 0, 0.7599, 0.25], ["Si", "4c", 0, 0.9546, 0.25], ["Si", "8f", 0, 0.181, 0.0132]], "relaxed_in": "r²SCAN0", "starting_structure": "a measured one from the Crystallography Open Database", "before_relaxation": {"space_group": "Cmcm", "cell": {"a": 3.669, "b": 12.385, "c": 10.147}, "sites": [["Fe", "4c", 0, 0.1472, 0.25], ["Fe", "8f", 0, 0.351, 0.1254], ["Al", "8f", 0, 0.4425, 0.6086], ["Si", "4c", 0, 0.7604, 0.25], ["Si", "4c", 0, 0.9552, 0.25], ["Si", "8f", 0, 0.1809, 0.015]]}}, "measured": ["Measured at 293 K: a = 3.669 Å, b = 12.385 Å and c = 10.147 Å (Yanson et al., Acta Crystallographica C, 1996; COD 2005762). The relaxed volume is 1.7% smaller. In the measured cell, the relaxed fractional coordinates put every atom within 0.04 Å of its measured place."], "notes_on_the_results": {"notes": ["Relaxed Fe₃Al₂Si₄: space group Cmcm, 18 atoms in the primitive cell, 12.59 Å³ per atom, 4.89 g/cm³", "Neighbours: Fe1 has 5 Si (2 at 2.30, 1 at 2.38 and 2 at 2.41 Å), 4 Al at 2.58 Å and 2 Fe at 2.79 Å. Fe2 has 7 Si at 2.36 to 2.54 Å, 2 Fe at 2.43 and 2.79 Å and 2 Al at 2.55 and 2.61 Å. Al has 4 Fe (1 at 2.55, 2 at 2.58 and 1 at 2.61 Å), 5 Si (2 at 2.56, 2 at 2.66 and 1 at 2.87 Å) and 2 Al at 2.58 and 2.86 Å. Si1 has 6 Fe (2 at 2.30 and 4 at 2.48 Å), 3 Si (1 at 2.40 and 2 at 2.73 Å) and 2 Al at 2.87 Å. Si2 has 5 Fe (1 at 2.38 and 4 at 2.54 Å), 1 Si at 2.40 Å and 4 Al at 2.66 Å. Si3 has 4 Fe (2 at 2.36, 1 at 2.40 and 1 at 2.41 Å), 3 Si (2 at 2.52 and 1 at 2.73 Å) and 2 Al at 2.56 Å.", "Formation energy: 0.093 eV per atom, from ferromagnetic bcc Fe (space group Im-3m), fcc Al (space group Fm-3m) and Si (space group Fd-3m).", "Magnetism: ferrimagnetic, with a net moment of 0.60 μB per formula unit (μ₀M = 0.061 T). Spins are parallel out to 2.43 Å, and opposed in all of the Fe1–Fe2 pairs at 2.79 Å and in none of the Fe1–Fe1 pairs at 3.67 Å. The moments within atomic spheres, whose radii are about 0.4 of each atom's shortest bond and so grow with it, are Fe1 −2.15, Fe2 1.83, Si2 −0.08, Si3 −0.13 μB. r²SCAN gives smaller moments or none. These came from a start with parallel high spins in r²SCAN0, which ended 47 meV per atom below its run from r²SCAN's state, before any atom moved. Opposed spins of that size weren't tried, so they may lie lower.", "r²SCAN had relaxed the crystal to 12.18 Å³ per atom.", "Band gap (r²SCAN0): none, so it is a metal."]}, "run_times": {"this_calculation": ["r²SCAN single point, 5 runs (18 atoms): from 11 s (180 k-points, light settings) to 21 s (81 k-points, spin-polarised) on 4 vCPUs (AMD EPYC), summing to 81 s.", "r²SCAN single point, 16 runs: from 9 s to 53 s (both of those: 18 atoms, 180 k-points, spin-polarised, light settings) on 16 vCPUs, summing to 5.5 min.", "r²SCAN relaxation, 5 runs (18 atoms, 180 k-points): from 15 s (7 steps) to 54 s (spin-polarised, 8 steps) on 16 vCPUs (AMD EPYC), summing to 2.9 min.", "r²SCAN single point, 3 runs (18 atoms, 144 k-points, spin-polarised, light settings): 34 s to 2.1 min each on 16 vCPUs (AMD EPYC), summing to 4.3 min.", "r²SCAN0 single point, 3 runs (18 atoms, 81 k-points): from 3.8 min to 44 min (spin-polarised) on 16 vCPUs (Intel Xeon), summing to 57 min.", "r²SCAN0 relaxation (18 atoms, 81 k-points, spin-polarised, 8 steps): 62 min on 16 vCPUs (Intel Xeon).", "Together these used 35 vCPU-hours."]}}